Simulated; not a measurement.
{"subject": "A step of wet etching: the Al–P bond of AlCl₂(H₂O)–PH₂, attacked in water by OH⁻, with 3 further water molecules", "context": "The cluster is a free molecule that stands for one site of AlP, with no lattice to hold it. A metal starts with at most four neighbours here, fewer than it has in many solids, and so may react far more easily than its film. Its levels include its uptake of water, which is taken to be fast, so they aren't like for like with a nonmetal's. It can take up only the case's own few waters, which it shares with any second metal, so it may still have too few. The etchant is met in TMAH, KOH and ammonia baths. Clusters and etchants are crossed systematically, so this needn't be a workable etch, and one step's rate isn't a film's etch rate.", "cluster_smiles": "[OH2]->[Al:1]([Cl])([Cl])[PH2:2]", "etchant_smiles": "[OH-:3]", "numbered_atoms": "1 is the centre, 2 leaves it, and 3 or an atom like it attacks. Protons on N, O, S and halogens are free to move, so the names are of the starting forms.", "total_charge": -1, "method": {"search": "A learned potential (OrbMol-v2), with a correction for the solvent that we fitted to DFT, searched at random for the complexes, intermediates and saddles, with protons passing directly or by way of the other molecules. It kept only paths on which the named etchant breaks the named bond, though a water may bind the centre too, and which leave the cluster's other bonds whole. So an attack by another of the molecules, on another bond or on a capping group may be faster. Most of that search ran on a quicker network that we taught to copy the potential, which then refined the lowest. A second search tried more of the waters on each metal, and other ways of sharing them and their protons, at the minima and saddles of the likelier paths, and a third did so again at those that then seemed to decide the barrier. DFT converged those that seemed clearly lower, and ωB97M-V chose among them. B3LYP-D4 binds each of a metal's ligands about 10 kJ/mol more weakly than ωB97M-V. That, and its liking for H₃O⁺, were then allowed for in choosing those forms, the paths and the side wells. All structures are closed shells, so no path by way of radicals, or of the solid's own electrons and holes, was searched.", "structures_and_vibrations": "B3LYP-D4 in PySCF, in a C-PCM continuum of water with SMD's radii (but at least 2 Å for metals), then converged the lowest candidates, followed each saddle downhill to both its ends by relaxations in short steps, and gave the vibrations, by differences of its forces. Its basis is def2-SVP on H to F, and def2-TZVP on heavier atoms without the main groups' f functions, with diffuse functions on N, chalcogens and halogens. Every structure, vibration and energy here is from DFT or beyond. ", "energies": "Final energies are single points by PySCF, in the def2-TZVPD basis with density fitting, in SMD's continuum of water at 25 °C, with SMD18's radii for Br and I and at least 2 Å for each metal. Elements past Kr have def2's scalar-relativistic core potentials, and there is no other relativity, no spin–orbit coupling and no counterpoise correction. The second continuum is C-PCM, with 1.2 times the van der Waals radii (1.32 Å for H, and at least 2.4 Å for metals) and no surface tensions. The values in a vacuum are on the same structures. There most ions with two or more negative charges don't bind their last electrons, which only the basis holds in. CCSD(T) is a composite estimate of its basis limit in a vacuum, with ωB97M-V's solvation energy added: Hartree–Fock in quadruple zeta, MP2's correlation extrapolated from triple and quadruple zeta (both by PySCF), and Psi4's DLPNO-CCSD(T) less its local MP2 in triple zeta, with its normal cut-offs, but for a tight one on pairs and looser ones on triples. The bases are jun-cc-pV(n+d)Z for H, B to F and Al to Cl, cc-pwCVnZ for the d block, and aug-cc-pwCVnZ less its highest diffuse shell for the heavier p block, with core potentials from Cu on. The d block's outer cores and the heavier p block's d shells are correlated, and other cores are frozen. On 14 small reactions of ours, the local approximation was 0.014 eV (0.6% of their mean size) from canonical CCSD(T) on average, and at most 0.04 eV (3%), and bound every complex a little too weakly.", "charges_and_bond_orders": "Charges, Wiberg's bond orders (both in intrinsic atomic orbitals) and frontier levels are ωB97M-V's in SMD. Atoms are numbered by their lines in that point's own structure, and angles are in degrees.", "free_energies": "A free energy adds to each method's energy the zero-point and thermal terms of a rigid rotor and harmonic oscillator, with Grimme's free-rotor entropy for soft modes, at 1 mol/L. Each state is the lowest arrangement that was found for it, with no symmetry number or entropy of conformers, so values are for one bond. Changes of conformer and of hydrogen bonds, the moves of protons away from an intermediate's centre or within the reactants' and products' complexes, and a metal's uptake of water are all taken to be fast.", "barriers_and_rates": "The barrier is the largest rise in free energy along the path, from the separate reactants, their complex, or any intermediate that is reached before that rise's top. B3LYP-D4, with estimated thermal terms, judges which minima off the path are so reached. But where such a minimum seemed deep enough to raise the barrier, and its way in lay within about 30 kJ/mol of that top, ωB97M-V at 25 °C settles it for all methods. Every method's barrier is along the path that is lowest by ωB97M-V, which needn't be its own lowest. Rates are Eyring's, with no tunnelling or recrossing. The continuum is that of pure water at 25 °C at every temperature, which is a rough stand-in for a hot or concentrated bath, and its own entropy is counted in the energy. Bringing molecules together costs a gas's entropy here, so a barrier from the separate reactants probably grows too fast with temperature, by roughly 15 kJ/mol in 100 K, and these rates give no reliable activation energy."}, "known_errors": "These calculations missed their check against measurements, in every method. On 31 measured rates of molecules in water, ωB97M-V's barriers are 13 kJ/mol (17%) off on average, which is over a hundredfold in rate. It orders 49 of 53 clearly different pairs of molecules' rates rightly, but its differences are about as far off as the measured ones are large. Against 19 etch rates of Si, Ge and their compounds, each taken as one site's barrier, it's 27 kJ/mol (30%) off, and orders only 16 of 21 clear pairs rightly, so it doesn't predict selectivities. Its 22 activation energies are 30 kJ/mol (51%) too low on average. No molecule tested an oxidation, fluoride's attack on Si, or any bond of Si or Ge but Si–O, and nothing tested HfO₂, ZrO₂, a low-k film or any III–V compound but AlN. For metals, ωB97M-V's barriers are 15 kJ/mol (29%) too low on average for eight exchanges on dissolved Al and Ga. Against nine etch rates of metals' oxides they are 44 (54%) too low, and order only 8 of 14 clear pairs rightly. Water's own path also runs in such a bath, so a barrier above water's doesn't mean that this etchant slows the step. In our own tests, three new searches in place of the one, with an earlier and less thorough way of following them up, moved 102 barriers by 4 kJ/mol (6%) on average, 13 of them by over 10, and by at most 26. Converging and vibrating the structures again in a triple-zeta basis on every atom moved 21 smaller cases' barriers by 1.2 kJ/mol (1.4%) on average, and by at most 4. The forces leave out the grid's response. Adding it, on a finer grid, moved 34 structures' free energies by 0.3 kJ/mol on average (0.4% of a typical barrier), and by at most 3.", "separate_reactants": {"about": "The zero of every level is the cluster alone at 1 mol/L, and the etchant together with its waters at 1 mol/L, each in the continuum. Its metal has taken up no more water there, so the other levels include any that it then binds.", "cluster": {"centre": "Al2", "centre's_charge": 1.02, "centre's_neighbours": [{"atoms": "Al2–P3", "group": "PH₂, which leaves", "length_ang": 2.335, "bond_order": 0.88, "charge": -0.32}, {"atoms": "Al2–O1", "group": "OH₂", "length_ang": 1.885, "bond_order": 0.38, "charge": -0.7, "hydrogen_bonds_accepted": 0, "angle_from_the_leaving_atom": 109}, {"atoms": "Al2–Cl4", "group": "Cl", "length_ang": 2.168, "bond_order": 0.79, "charge": -0.47, "hydrogen_bonds_accepted": 0, "angle_from_the_leaving_atom": 114}, {"atoms": "Al2–Cl5", "group": "Cl", "length_ang": 2.162, "bond_order": 0.8, "charge": -0.47, "hydrogen_bonds_accepted": 0, "angle_from_the_leaving_atom": 115}], "highest_filled_eV": -9.093, "lowest_empty_eV": 0.483}, "etchant_with_its_waters": {"molecules": "OH⁻ + 3 H₂O", "highest_filled_eV": -9.85}}, "mechanism": "hydrolysis, in which the metal's uptake of water isn't counted as a step of its own", "lowest_path_found": [{"point": "the reactants' complex", "molecules": "AlH₃POCl₂⁻ + 4 H₂O", "free_energy_at_25_C_kJ_per_mol": {"ωB97M-V": -77.6, "PBE0-D3(BJ)": -78.8, "r²SCAN-D4": -77.2, "LC-ωPBE-D3(BJ)": -74.7, "CCSD(T)": -80.5, "ωB97M-V in C-PCM": -99.1}, "energy_without_thermal_terms_by_ωB97M-V_kJ_per_mol": -148.3, "centre": "Al2", "centre's_charge": 1.01, "centre's_neighbours": [{"atoms": "Al2–P5", "group": "PH₂, which leaves", "length_ang": 2.357, "bond_order": 0.81, "charge": -0.34}, {"atoms": "Al2–O1", "group": "OH", "length_ang": 1.766, "bond_order": 0.55, "charge": -0.91, "hydrogen_bonds_accepted": 2, "angle_from_the_leaving_atom": 108}, {"atoms": "Al2–Cl3", "group": "Cl", "length_ang": 2.194, "bond_order": 0.76, "charge": -0.49, "hydrogen_bonds_accepted": 0, "angle_from_the_leaving_atom": 115}, {"atoms": "Al2–Cl4", "group": "Cl", "length_ang": 2.196, "bond_order": 0.74, "charge": -0.5, "hydrogen_bonds_accepted": 0, "angle_from_the_leaving_atom": 108}]}, {"point": "saddle 1", "what": "Between the two ends of its descents, Al2–P5 breaks and H14 moves from O6 to P5.", "unstable_mode_per_cm": "165i", "that_mode_mostly_changes": ["P5–H14", "Al2–P5"], "free_energy_at_25_C_kJ_per_mol": {"ωB97M-V": -31.5, "PBE0-D3(BJ)": -27.2, "r²SCAN-D4": -33.0, "LC-ωPBE-D3(BJ)": -19.8, "CCSD(T)": -28.9, "ωB97M-V in C-PCM": -58.4}, "energy_without_thermal_terms_by_ωB97M-V_kJ_per_mol": -100.6, "centre": "Al2", "centre's_charge": 1.15, "centre's_neighbours": [{"atoms": "Al2–P5", "group": "PH₂, which leaves", "length_ang": 3.099, "bond_order": 0.29, "charge": -0.63}, {"atoms": "Al2–O1", "group": "OH", "length_ang": 1.755, "bond_order": 0.59, "charge": -0.94, "hydrogen_bonds_accepted": 1, "angle_from_the_leaving_atom": 81}, {"atoms": "Al2–Cl3", "group": "Cl", "length_ang": 2.218, "bond_order": 0.71, "charge": -0.52, "hydrogen_bonds_accepted": 0, "angle_from_the_leaving_atom": 170}, {"atoms": "Al2–Cl4", "group": "Cl", "length_ang": 2.181, "bond_order": 0.76, "charge": -0.49, "hydrogen_bonds_accepted": 0, "angle_from_the_leaving_atom": 85}, {"atoms": "Al2–O6", "group": "OH₂", "length_ang": 1.844, "bond_order": 0.41, "charge": -0.76, "hydrogen_bonds_accepted": 0, "angle_from_the_leaving_atom": 74}], "other_changing_bonds": [{"atoms": "P5–H14", "length_ang": 2.361, "bond_order": 0.09}]}, {"point": "the products' complex", "molecules": "AlH₂O₂Cl₂⁻ + H₃P + 3 H₂O", "free_energy_at_25_C_kJ_per_mol": {"ωB97M-V": -157.3, "PBE0-D3(BJ)": -141.0, "r²SCAN-D4": -153.2, "LC-ωPBE-D3(BJ)": -145.5, "CCSD(T)": -158.1, "ωB97M-V in C-PCM": -179.6}, "energy_without_thermal_terms_by_ωB97M-V_kJ_per_mol": -217.3, "centre": "Al2", "centre's_charge": 1.23, "centre's_neighbours": [{"atoms": "Al2–P5", "group": "PH₃, which leaves", "length_ang": 4.149, "bond_order": 0, "charge": 0.05}, {"atoms": "Al2–O1", "group": "OH", "length_ang": 1.757, "bond_order": 0.56, "charge": -0.92, "hydrogen_bonds_accepted": 2}, {"atoms": "Al2–Cl3", "group": "Cl", "length_ang": 2.186, "bond_order": 0.76, "charge": -0.49, "hydrogen_bonds_accepted": 0}, {"atoms": "Al2–Cl4", "group": "Cl", "length_ang": 2.187, "bond_order": 0.75, "charge": -0.5, "hydrogen_bonds_accepted": 0}, {"atoms": "Al2–O9", "group": "OH", "length_ang": 1.748, "bond_order": 0.6, "charge": -0.95, "hydrogen_bonds_accepted": 1}]}], "barrier": {"at_25_C_kJ_per_mol": {"ωB97M-V": 46.1, "PBE0-D3(BJ)": 51.6, "r²SCAN-D4": 44.2, "LC-ωPBE-D3(BJ)": 54.9, "CCSD(T)": 51.5, "ωB97M-V in C-PCM": 40.6}, "range_over_the_methods_kJ_per_mol": 14.3, "that_range_as_percent_of_ωB97M-V's_barrier": 31, "by_ωB97M-V_it_runs": "from the reactants' complex to saddle 1", "its_parts_by_ωB97M-V_kJ_per_mol": {"energy_in_a_vacuum": 70.3, "the_continuum": -22.7, "zero_point_energy": -5.4, "thermal_enthalpy": -2.8, "minus_T_times_entropy": 6.7}, "the_same_rise_by_the_structures'_B3LYP-D4_kJ_per_mol": 61.7}, "rates": [{"celsius": 25, "barrier_by_ωB97M-V_kJ_per_mol": 46.1, "log10_of_the_rate_per_second_with_1_mol_per_L_of_etchant": {"ωB97M-V": 4.7, "PBE0-D3(BJ)": 3.8, "r²SCAN-D4": 5.1, "LC-ωPBE-D3(BJ)": 3.2, "CCSD(T)": 3.8, "ωB97M-V in C-PCM": 5.7}}, {"celsius": 80, "barrier_by_ωB97M-V_kJ_per_mol": 47.2, "log10_of_the_rate_per_second_with_1_mol_per_L_of_etchant": {"ωB97M-V": 5.9, "PBE0-D3(BJ)": 5.1, "r²SCAN-D4": 6.2, "LC-ωPBE-D3(BJ)": 4.6, "CCSD(T)": 5.1, "ωB97M-V in C-PCM": 6.7}}], "another_path": {"mechanism": "hydrolysis, in which the metal's uptake of water isn't counted as a step of its own", "points": ["the reactants' complex", {"point": "saddle 2", "what": "Between the two ends of its descents, Al2–P5 breaks.", "unstable_mode_per_cm": "157i", "that_mode_mostly_changes": ["Al2–P5"], "free_energy_at_25_C_kJ_per_mol": {"ωB97M-V": -28.5, "PBE0-D3(BJ)": -25.5, "r²SCAN-D4": -31.1, "LC-ωPBE-D3(BJ)": -17.1, "CCSD(T)": -25.1, "ωB97M-V in C-PCM": -53.0}, "energy_without_thermal_terms_by_ωB97M-V_kJ_per_mol": -103.0, "centre": "Al2", "centre's_charge": 1.15, "centre's_neighbours": [{"atoms": "Al2–P5", "group": "PH₂, which leaves", "length_ang": 3.09, "bond_order": 0.29, "charge": -0.59}, {"atoms": "Al2–O1", "group": "OH", "length_ang": 1.761, "bond_order": 0.59, "charge": -0.95, "hydrogen_bonds_accepted": 1, "angle_from_the_leaving_atom": 79}, {"atoms": "Al2–Cl3", "group": "Cl", "length_ang": 2.236, "bond_order": 0.69, "charge": -0.54, "hydrogen_bonds_accepted": 0, "angle_from_the_leaving_atom": 176}, {"atoms": "Al2–Cl4", "group": "Cl", "length_ang": 2.182, "bond_order": 0.76, "charge": -0.48, "hydrogen_bonds_accepted": 0, "angle_from_the_leaving_atom": 82}, {"atoms": "Al2–O6", "group": "OH₂", "length_ang": 1.836, "bond_order": 0.43, "charge": -0.76, "hydrogen_bonds_accepted": 0, "angle_from_the_leaving_atom": 82}]}, {"point": "intermediate 1", "what": "an intermediate with the bond broken, and no new group other than water on the metal", "molecules": "AlH₅O₃Cl₂ + H₂P⁻ + 2 H₂O", "free_energy_at_25_C_kJ_per_mol": {"ωB97M-V": -55.1, "PBE0-D3(BJ)": -48.3, "r²SCAN-D4": -62.6, "LC-ωPBE-D3(BJ)": -42.2, "CCSD(T)": -53.4, "ωB97M-V in C-PCM": -80.4}, "energy_without_thermal_terms_by_ωB97M-V_kJ_per_mol": -124.9, "centre": "Al2", "centre's_charge": 1.21, "centre's_neighbours": [{"atoms": "Al2–P5", "group": "PH₂, which leaves", "length_ang": 4.262, "bond_order": 0, "charge": -0.66}, {"atoms": "Al2–O1", "group": "OH", "length_ang": 1.772, "bond_order": 0.57, "charge": -0.94, "hydrogen_bonds_accepted": 1, "angle_from_the_leaving_atom": 53}, {"atoms": "Al2–Cl3", "group": "Cl", "length_ang": 2.225, "bond_order": 0.71, "charge": -0.53, "hydrogen_bonds_accepted": 0, "angle_from_the_leaving_atom": 95}, {"atoms": "Al2–Cl4", "group": "Cl", "length_ang": 2.231, "bond_order": 0.71, "charge": -0.52, "hydrogen_bonds_accepted": 0, "angle_from_the_leaving_atom": 126}, {"atoms": "Al2–O6", "group": "OH₂", "length_ang": 1.965, "bond_order": 0.34, "charge": -0.72, "hydrogen_bonds_accepted": 0, "angle_from_the_leaving_atom": 138}, {"atoms": "Al2–O8", "group": "OH₂", "length_ang": 1.941, "bond_order": 0.36, "charge": -0.74, "hydrogen_bonds_accepted": 0, "angle_from_the_leaving_atom": 42}]}, {"point": "saddle 3", "what": "Between the two ends of its descents, H14 moves from O6 to P5.", "unstable_mode_per_cm": "583i", "that_mode_mostly_changes": ["P5–H14", "O6–H14"], "free_energy_at_25_C_kJ_per_mol": {"ωB97M-V": -60.9, "PBE0-D3(BJ)": -62.6, "r²SCAN-D4": -72.4, "LC-ωPBE-D3(BJ)": -52.6, "CCSD(T)": -62.3, "ωB97M-V in C-PCM": -80.3}, "energy_without_thermal_terms_by_ωB97M-V_kJ_per_mol": -114.2, "note": "By ωB97M-V, with the thermal terms, it lies under a neighbouring minimum, and so is no barrier from that side.", "centre": "Al2", "centre's_charge": 1.25, "centre's_neighbours": [{"atoms": "Al2–P5", "group": "PH₂, which leaves", "length_ang": 4.298, "bond_order": 0, "charge": -0.51}, {"atoms": "Al2–O1", "group": "OH", "length_ang": 1.74, "bond_order": 0.6, "charge": -0.95, "hydrogen_bonds_accepted": 1, "angle_from_the_leaving_atom": 95}, {"atoms": "Al2–Cl3", "group": "Cl", "length_ang": 2.173, "bond_order": 0.77, "charge": -0.49, "hydrogen_bonds_accepted": 0, "angle_from_the_leaving_atom": 84}, {"atoms": "Al2–Cl4", "group": "Cl", "length_ang": 2.171, "bond_order": 0.78, "charge": -0.48, "hydrogen_bonds_accepted": 0, "angle_from_the_leaving_atom": 139}, {"atoms": "Al2–O6", "group": "OH₂", "length_ang": 1.79, "bond_order": 0.48, "charge": -0.81, "hydrogen_bonds_accepted": 0, "angle_from_the_leaving_atom": 34}], "other_changing_bonds": [{"atoms": "P5–H14", "length_ang": 1.872, "bond_order": 0.4}, {"atoms": "O6–H14", "length_ang": 1.137, "bond_order": 0.49}]}, "the products' complex"], "barrier_at_25_C_kJ_per_mol": {"ωB97M-V": 49.1, "PBE0-D3(BJ)": 53.2, "r²SCAN-D4": 46.1, "LC-ωPBE-D3(BJ)": 57.7, "CCSD(T)": 55.3, "ωB97M-V in C-PCM": 46.1}}, "net_reaction": {"about": "That bond's reaction with the neutral reagent, between separate molecules in the continuum with no explicit water, each at 1 mol/L but for water, which is pure. Against eight measured equilibria, ωB97M-V's net reactions are 28 kJ/mol (109%) too favourable for the four in which HF replaces a borate's OH, and 6 (47%) off on average for the rest.", "smiles": "O + [OH2]->[Al]([PH2])([Cl])[Cl] >> P + [OH][Al](<-[OH2])([Cl])[Cl]", "free_energy_at_25_C_kJ_per_mol": {"ωB97M-V": -90.6, "PBE0-D3(BJ)": -75.7, "r²SCAN-D4": -89.5, "LC-ωPBE-D3(BJ)": -81.8, "CCSD(T)": -89.0, "ωB97M-V in C-PCM": -94.2}, "energy_without_thermal_terms_by_ωB97M-V_kJ_per_mol": -73.3}, "other_saddles_or_held_points": {"about": "These are the structures' own B3LYP-D4 energies, with no thermal terms, above the reactants' complex. None is on the paths above.", "list": [{"between": ["the products' complex", "an intermediate with the bond whole, and no new group other than water on the metal"], "is_a_saddle": true, "energy_kJ_per_mol": -18.0, "changing_bonds_ang": ["Al–P 2.82"]}, {"between": ["the products' complex", "a side reaction's product"], "is_a_saddle": true, "energy_kJ_per_mol": 66.5, "changing_bonds_ang": ["Al–Cl 2.54", "Al–P 2.41", "P–H 1.74", "O–H 1.23"]}]}, "starts_in_the_search": 30055, "series": ["AlCl₂(H₂O) bound to an element of group V, in which what changes is the group that leaves", "AlCl₂(H₂O)–PH₂ with each etchant"], "structures_ang": {"the separate cluster": ["O -0.726 -1.080 -0.603", "Al -0.418 0.683 -0.010", "P 1.607 0.749 1.151", "Cl -0.432 1.909 -1.798", "Cl -2.173 1.078 1.190", "H 0.024 -1.627 -0.903", "H -1.510 -1.335 -1.124", "H 1.312 -0.397 1.942", "H 2.316 0.019 0.155"], "the reactants' complex": ["O -1.062 0.697 1.323", "Al -2.110 0.880 -0.087", "Cl -3.028 2.872 -0.044", "Cl -3.734 -0.596 0.004", "P -0.816 0.428 -2.005", "O 1.499 1.769 0.949", "O 3.116 -0.243 -0.185", "O 1.152 -2.060 -0.795", "O -0.118 -1.838 1.629", "H -0.493 -0.922 1.549", "H -1.386 1.015 2.178", "H -1.823 0.705 -2.967", "H -0.178 1.694 -2.108", "H 2.048 1.061 0.546", "H 2.452 -0.931 -0.445", "H 3.497 0.063 -1.021", "H 0.607 1.372 1.062", "H 0.594 -1.499 -1.371", "H 0.675 -2.050 0.073", "H -0.890 -2.417 1.714"], "saddle 1": ["O -0.040 0.316 -2.017", "Al 0.898 -0.916 -1.191", "Cl 2.636 0.302 -0.548", "Cl 1.795 -2.485 -2.410", "P -1.736 -2.504 -1.574", "O 0.438 -1.530 0.486", "O 0.327 -0.079 2.567", "O -0.431 2.674 -0.778", "O 0.257 2.502 1.840", "H -0.307 1.801 -1.241", "H -0.885 -0.015 -2.357", "H -2.714 -2.357 -0.543", "H -1.425 -3.851 -1.224", "H -0.439 -1.972 0.326", "H 0.333 0.887 2.312", "H 1.118 -0.209 3.113", "H 0.401 -0.928 1.330", "H -1.372 2.881 -0.875", "H 1.131 2.916 1.906", "H 0.014 2.567 0.878"], "the products' complex": ["O -0.296 -0.023 0.263", "Al 1.435 0.272 0.207", "Cl 2.061 1.431 1.951", "Cl 2.531 -1.621 0.251", "P -0.699 -1.000 3.530", "O -0.191 0.866 -3.230", "O -1.755 1.960 -1.036", "O -1.167 -1.445 -1.905", "O 1.729 1.133 -1.285", "H -1.358 1.774 -1.911", "H -0.649 -0.351 1.110", "H 0.527 -1.629 3.869", "H -1.501 -1.798 4.387", "H 0.558 0.998 -2.599", "H -1.298 1.301 -0.465", "H -0.553 0.074 4.445", "H -0.861 -1.002 -1.073", "H -0.596 -2.223 -1.997", "H -0.562 0.003 -2.946", "H 2.642 1.281 -1.565"], "saddle 2": ["O 1.443 0.897 -1.175", "Al 1.389 -0.623 -0.289", "Cl 3.035 -0.192 1.161", "Cl 2.004 -2.548 -1.112", "P -0.972 -1.007 -2.245", "O 0.073 -0.878 0.965", "O -1.965 -2.436 0.409", "O 0.634 2.917 0.434", "O -0.593 1.281 2.202", "H 0.978 2.212 -0.182", "H 0.757 0.821 -1.867", "H -0.501 -1.418 -3.525", "H -1.701 0.116 -2.738", "H -0.215 -0.058 1.504", "H -2.816 -2.102 0.734", "H -1.939 -2.184 -0.553", "H -0.736 -1.460 0.797", "H 1.425 3.358 0.781", "H -0.134 1.955 1.628", "H -0.168 1.349 3.071"], "intermediate 1": ["O -0.709 -0.676 0.485", "Al 0.844 -1.030 -0.291", "Cl 2.014 0.658 -1.148", "Cl 1.873 -3.005 -0.422", "P -2.821 0.012 -2.203", "O 1.671 -0.823 1.478", "O 1.494 1.493 2.678", "O -0.073 -1.388 -1.964", "O -1.084 1.550 1.925", "H -0.999 -0.892 -2.124", "H -1.464 -0.620 -0.127", "H -2.373 1.105 -3.003", "H -3.283 -0.747 -3.318", "H 2.573 -1.167 1.578", "H 0.545 1.669 2.434", "H 2.010 2.172 2.217", "H 1.648 0.081 1.935", "H 0.422 -1.365 -2.799", "H -0.963 0.727 1.371", "H -1.323 2.246 1.295"], "saddle 3": ["O -1.215 2.682 1.201", "Al -1.837 1.143 0.677", "Cl -2.676 1.235 -1.326", "Cl -3.313 0.304 2.030", "P 1.770 -0.025 -1.346", "O -0.427 0.041 0.690", "O 1.451 2.994 0.579", "O -0.706 -2.574 0.834", "O 0.980 -3.248 -1.222", "H -0.122 -2.891 0.098", "H -1.759 3.474 1.092", "H 2.925 0.633 -0.836", "H 1.467 0.970 -2.316", "H 0.422 0.144 -0.059", "H 1.616 2.167 0.088", "H 0.494 2.931 0.814", "H -0.576 -0.953 0.775", "H -1.600 -2.860 0.592", "H 1.732 -3.803 -0.959", "H 1.375 -2.363 -1.406"]}, "run_times": ["search by a learned potential (OrbMol-v2) plus a model of solvation, 7 runs (11 to 20 atoms): 147 to 1,526 s each on 16 vCPUs (AMD EPYC, Intel Xeon).", "convergence of saddles, with the descents to their ends, by B3LYP-D4 in C-PCM water, in PySCF, 14 runs (20 atoms): 197 to 1,320 s each on 8 vCPUs (AMD EPYC, Intel Xeon).", "relaxation of the lowest candidates by B3LYP-D4 in C-PCM water, in PySCF, 7 runs (20 atoms): 141 to 384 s each on 8 vCPUs (AMD EPYC, Intel Xeon).", "vibrations by B3LYP-D4 in C-PCM water, in PySCF, 8 runs (20 atoms): 438 to 561 s each on 16 vCPUs (AMD EPYC, Intel Xeon).", "def2-TZVPD single points in PySCF, in four functionals in SMD water, and in ωB97M-V also in C-PCM and a vacuum, 14 runs (3 to 20 atoms): 18 to 624 s each on 4 vCPUs (AMD EPYC, Intel Xeon).", "search by a learned potential (OrbMol-v2) plus a model of solvation, 4 runs (3 to 9 atoms): 10 to 163 s each on 4 vCPUs (AMD EPYC).", "relaxation of the lowest candidates by B3LYP-D4 in C-PCM water, in PySCF, 5 runs (3 to 11 atoms): 14 to 137 s each on 4 vCPUs (AMD EPYC).", "vibrations by B3LYP-D4 in C-PCM water, in PySCF, 5 runs (3 to 11 atoms): 7 to 173 s each on 4 vCPUs (AMD EPYC)."]}